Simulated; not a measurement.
{"formula": "Nb3V2W2", "space_group": "C2/m", "property": "Bader charges", "method": {"name": "r²SCAN, with Bader's analysis of the density", "program": "our DFT code", "known_error": "In our tests on over 100 crystals, our DFT code's and VASP's mean charges of an element differed by 0.01 e in the median, and by about 0.3 e at most, in perchlorates, where our DFT code's match a calculation with all the electrons."}, "notes": ["Sites are numbered by element in the order of the structure's list, and are given only where an element's atoms differ by 0.05 e or more.", "A Bader charge is not an oxidation state: in a salt it's usually smaller, and in an alloy it also counts how the atoms share the space.", "Our own script averages the atoms' charges, and gives any maximum of the density on a bond between two like atoms of a non-metal or metalloid to those atoms.", "Electrons between the atoms, as in an electride, count as an atom's unless the density has a maximum there.", "The values leave out spin–orbit coupling."], "structure": {"cell": {"a": 10.052, "b": 3.163, "c": 7.151, "beta": 98.74}, "sites": [["Nb", "2a", 0, 0, 0], ["Nb", "4i", 0.1377, 0, 0.4273], ["V", "4i", 0.4216, 0, 0.2837], ["W", "4i", 0.2815, 0, 0.8583]], "relaxed_in": "r²SCAN", "starting_structure": "a calculated one from the Alexandria database"}, "values": {"mean_charges_e": {"Nb": 0.24, "V": 0.4, "W": -0.76}, "charges_of_unlike_sites_e": {"Nb1": 0.43, "Nb2": 0.15}, "mean_basin_volumes_Å3": {"Nb": 16.4, "V": 12.3, "W": 19.3}}, "ground_state": {"method": "r²SCAN", "program": "our DFT code", "energy_above_hull_meV_per_atom": 79, "magnetic_order": "none"}, "run_times": {"this_property": ["Our DFT code, r²SCAN single point with Bader charges (7 atoms, 960 k-points): 9 s on 16 vCPUs (AMD EPYC)."]}}